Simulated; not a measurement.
{"formula": "RbPuSiS4", "space_group": "P-1", "property": "effective masses", "method": {"name": "r²SCAN+rVV10 without spin–orbit coupling or phonons, as the bare bands' conductivity masses, averaged over each edge's carriers at 300 K", "program": "The DFT code and BoltzTraP2 26.3.1"}, "notes": ["A carrier's mass is the harmonic mean over directions.", "The distance to the next band is the least at one k-point, among the states within 0.1 eV of the edge.", "A density-of-states mass is that of one band with both spins which would hold as many carriers.", "The moments are held in their order, which a real crystal may have lost at 300 K. Another order, even of nearly the same energy, can halve or double a heavy mass.", "Values are capped at 50 mₑ. A heavier mass is only rough, and the interpolation's noise can make it far too light.", "In reality an actinide's 5f bands are much changed by spin–orbit coupling and by correlation, which are left out, so the figures for any edge that is made of them are only a rough guide.", "Coordinates of k are in the reciprocal axes of the conventional cell.", "The remaining notes are on the crystal's structure and ground state.", "A partly filled 5f shell has several states in r²SCAN, and a calculation can end in one that is up to 0.1 eV per atom above the lowest, with another gap and another ranking of the magnetic orders. An order of the 5f electrons can distort a crystal far more here than it really does: in our tests it strained a cubic one by 3.5%.", "r²SCAN puts the filled 5f levels of plutonium too high and the empty ones too low, so the real gap may be much wider than r²SCAN's.", "With spin–orbit coupling a gap in r²SCAN+rVV10 is usually too narrow, so it needn't be nearer the real one than the gap without.", "r²SCAN+rVV10 can choose the wrong magnetic order, or give one to a crystal that really has none."], "caution": "Some of these results are doubtful; see the notes after them.", "values": {"electron_mass_mₑ": 9.6, "electron_masses_by_direction_mₑ": {"at 5° from [1−10]": 3.4, "at 3° from [110]": 47, "normal to the ab plane": "over 50"}, "electron_density_of_states_mass_mₑ": 9.1, "effective_density_of_conduction_states_at_300_K_per_cm3": 6.9e+20, "conduction_bottom_at": "Γ", "distance_to_the_next_conduction_band_of_its_spin_eV": 0.02, "distance_to_the_conduction_bottom_of_the_other_spin_eV": 1.6, "hole_mass_mₑ": 29, "hole_masses_by_direction_mₑ": {"at 6° from the normal to the ac plane": 14, "at 6° from a": 37, "at 2° from the normal to the ab plane": "over 50"}, "hole_density_of_states_mass_mₑ": 12, "effective_density_of_valence_states_at_300_K_per_cm3": 1.1e+21, "valence_top_at": "near k = (0.25, −0.06, 0.19)", "distance_to_the_next_valence_band_of_its_spin_eV": 0.0, "distance_to_the_valence_top_of_the_other_spin_eV": 1.08}, "structure": {"cell": {"a": 6.458, "b": 6.64, "c": 8.888, "alpha": 89.67, "beta": 71.6, "gamma": 85.09}, "sites": [["Rb", "2i", 0.2267, 0.25, 0.0638], ["Pu", "2i", 0.2683, 0.2857, 0.5477], ["Si", "2i", 0.287, 0.7477, 0.3218], ["S", "2i", 0.0869, 0.764, 0.1755], ["S", "2i", 0.0949, 0.7267, 0.5644], ["S", "2i", 0.4821, 0.5111, 0.7275], ["S", "2i", 0.4884, 0.9901, 0.2966]], "relaxed_in": "r²SCAN+rVV10", "starting_structure": "a calculated one from the Alexandria database"}, "ground_state": {"method": "r²SCAN+rVV10", "program": "dft", "energy_above_hull_meV_per_atom": 0, "magnetic_order": "ferromagnetic", "kind_of_order_is_decided_in_this_method": false}, "notes_on_the_results": {"notes": ["Electrons, whose edge lies at Γ: 3.44 mₑ at 5° from [1−10], 47.0 at 3° from [110] and 2100 normal to the ab plane, with a harmonic mean of 9.59. Their density-of-states mass, that of one band with both spins which would hold as many carriers as all their valleys do, is 9.11 mₑ. At the edge's own wavevector, the next band of its spin lies 0.24 eV higher. Among the states within 0.1 eV of the edge, that vertical distance falls to about 0.02 eV. The other spin's edge lies about 1.60 eV higher.", "The valence band comes within 0.02 eV of its top at Γ too.", "Holes, whose edge lies at a point near k = (0.25, −0.06, 0.19): 13.7 mₑ at 6° from the normal to the ac plane, 37.3 at 6° from a and 260 at 2° from the normal to the ab plane, with a harmonic mean of 29.0. Their band comes within 0.02 eV of that edge at Γ, where the gap counts as direct. Their density-of-states mass, that of one band with both spins which would hold as many carriers as all their valleys do, is 12.3 mₑ. At the edge's own wavevector, the next band of its spin lies 0.11 eV lower. Among the states within 0.1 eV of the edge, that vertical distance falls to zero. The other spin's edge lies about 1.08 eV lower.", "The gap of these bands, 0.82 eV, is well under HSE06's, 2.89, so their edges may be other states than the real ones, or have other shapes.", "The remaining notes are on the crystal's structure and ground state.", "The crystal's relaxation began in space group P2_1/m with 14 atoms in the primitive cell, and didn't keep that symmetry.", "The ground state's moments on plutonium are the spins alone, without the orbital moments that spin–orbit coupling brings. The real moments on plutonium, and their order, may be quite different, or they may vanish.", "The magnetic order is undecided, since an order that lay near or below parallel spins in rougher runs has no final run on this structure."], "on_the_method": {"known_error": "We have no test on magnets or on bands as narrow as its electrons' and holes', whose masses depend strongly on the functional, and whose real carriers often hop as small polarons."}}, "run_times": {"this_property": ["r²SCAN+rVV10 single point with band energies, 6 runs (14 atoms, 120 k-points, spin-polarised): from 58 s (bands at 1 k-point) to 4.3 min (bands at 41 k-points) on 16 vCPUs, summing to 18 min.", "BoltzTraP2, band interpolation and Boltzmann transport (14 atoms, 9 bands, 394 irreducible k-points): 6 s on 4 vCPUs (Intel Xeon).", "Together these used 4.9 vCPU-hours."]}}